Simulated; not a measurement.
{"formula": "La2Rh3Cu7", "space_group": "P2/m", "property": "relaxed structure and formation energy", "method": {"name": "r²SCAN", "program": "dft", "known_error": "On alloys and other crystals with few anions or none in our tests, it missed measured formation enthalpies by 0.05 eV per atom and volumes by 1.5% on average. Its competing phases and elements may have used any of our builds. Put on one zero, their energies agreed within 0.13 meV per atom in nine of ten, but about one magnetic run in fifty ended in another state."}, "notes": ["A learned potential took the relaxation's first steps, and DFT finished it. No distortion of lower symmetry was looked for, except any that an order of spins or orbitals brings, so the crystal may be unstable against one.", "The hull is built from a list of measured and predicted phases of these elements, in the same method. Most of those were relaxed by a learned potential and then loosely by DFT, which in a few left the potential's cell as it was.", "In our tests the cohesive energies of 22 transition metals missed by 0.4 eV per atom on average, and a compound carries its elements' errors in proportion.", "The states at the Fermi level are averaged over about 0.1 eV.", "A label such as Rh1 counts that element's sites, in the structure's order.", "The formation energy is relative to double hcp La, fcc Rh and fcc Cu.", "Our list of phases has no other structure of this formula, so none was compared."], "values": {"formation_energy_eV_per_atom": -0.336, "energy_above_hull_meV_per_atom": 2, "cohesive_energy_eV_per_atom": 4.62, "band_gap_eV": 0.0, "states_at_fermi_level_per_eV_per_atom": 0.39, "unenhanced_sommerfeld_coefficient_mJ_per_K2_per_mol_of_atoms": 0.91, "density_g_per_cm3": 9.01, "volume_Å3_per_atom": 15.85, "magnetic_order": "none", "dimensions_of_bonding": 3, "is_polar": false, "nearest_neighbours_Å": {"Cu–Cu": 2.46, "Rh–Cu": 2.54, "La–Cu": 2.92}, "neighbours": {"La": "12 Cu at 2.92 to 3.39 Å, 6 Rh (2 at 3.23, 2 at 3.24 and 2 at 3.25 Å) and 2 La at 4.03 Å", "Rh1": "6 Cu (2 at 2.54 and 4 at 2.56 Å), 2 Rh at 2.76 Å and 4 La at 3.23 Å [icosahedron]", "Rh2": "7 Cu at 2.56 to 2.63 Å, 1 Rh at 2.76 Å and 4 La (2 at 3.24 and 2 at 3.25 Å) [distorted icosahedron]", "Cu1": "4 Cu at 2.46 Å, 4 Rh (2 at 2.54 and 2 at 2.63 Å) and 4 La at 3.33 Å [icosahedron]", "Cu2 and Cu3": "6 Cu at 2.47 to 2.54 Å, 2 Rh at 2.58 to 2.62 Å and 4 La at 3.35 to 3.39 Å [icosahedron]", "Cu4": "6 Cu (4 at 2.47 to 2.49 and 2 at 2.86 to 2.92 Å), 2 Rh at 2.56 Å and 3 La (1 at 3.04, 1 at 3.07 and 1 at 3.08 Å)", "Cu5": "5 Cu (2 at 2.46 and 3 at 2.82 to 3.18 Å), 4 Rh (2 at 2.56 and 2 at 2.57 Å) and 3 La (1 at 2.92, 1 at 2.97 and 1 at 3.04 Å)"}, "lowest_mixture_of_other_formulas": [{"formula": "LaRhCu4", "space_group": "Cmmm", "share_of_atoms": 0.5, "formation_energy_eV_per_atom": -0.31, "structure_is_by_analogy": true}, {"formula": "LaRh2", "space_group": "Fd-3m", "share_of_atoms": 0.25, "formation_energy_eV_per_atom": -0.731, "structure_is_from": "the Materials Project"}, {"formula": "Cu", "share_of_atoms": 0.25}], "energy_above_that_mixture_meV_per_atom": 2}, "structure": {"cell": {"a": 5.088, "b": 4.03, "c": 9.281, "beta": 92.09}, "sites": [["La", "2m", 0.2414, 0, 0.2429], ["Rh", "1b", 0, 0.5, 0], ["Rh", "2n", 0.2585, 0.5, 0.7441], ["Cu", "1e", 0.5, 0.5, 0], ["Cu", "1f", 0, 0.5, 0.5], ["Cu", "1h", 0.5, 0.5, 0.5], ["Cu", "2m", 0.252, 0, 0.574], ["Cu", "2m", 0.2633, 0, 0.9166]], "relaxed_in": "r²SCAN", "before_relaxation": {"source": "a guess, made by putting other elements into another crystal's structure, and relaxing or resizing it with learned potentials", "space_group": "P2/m", "cell": {"a": 5.075, "b": 4.027, "c": 9.297, "beta": 92.31}, "sites": [["La", "2m", 0.2338, 0, 0.2412], ["Rh", "1b", 0, 0.5, 0], ["Rh", "2n", 0.2604, 0.5, 0.7463], ["Cu", "1e", 0.5, 0.5, 0], ["Cu", "1f", 0, 0.5, 0.5], ["Cu", "1h", 0.5, 0.5, 0.5], ["Cu", "2m", 0.2559, 0, 0.5722], ["Cu", "2m", 0.272, 0, 0.9199]]}}, "notes_on_the_results": {"notes": ["The relaxed crystal is itself among the listed phases, one built by analogy with a form of Ce₂Cu₇Zn₃.", "No lower state came from starting with parallel or opposed spins."]}, "run_times": {"relaxation_and_ground_state": ["The learned potential PET-MAD, first guess at the structure, which DFT may not use (12 atoms): 14 s on 4 vCPUs (AMD EPYC).", "r²SCAN single point, 4 runs (12 atoms): from 18 s (48 k-points, spin-polarised) to 20 s (180 k-points, light settings) on 4 vCPUs (AMD EPYC), summing to 75 s.", "r²SCAN single point, 9 runs: from 10 s (12 atoms, 180 k-points, spin-polarised, light settings) to 27 s (24 atoms, 90 k-points, spin-polarised, light settings) on 16 vCPUs (AMD EPYC), summing to 2.6 min.", "r²SCAN relaxation (12 atoms, 192 k-points, 6 steps): 18 s on 16 vCPUs (AMD EPYC).", "r²SCAN single point with band energies (12 atoms, 252 k-points, bands at 326 k-points): 21 s on 16 vCPUs (AMD EPYC).", "Together these used 57 vCPU-minutes."]}}